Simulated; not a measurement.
{"series": "On surfaces of AlF₃, a metal atom takes 3 Me₂amd in exchange for the surface's halide", "what_changes": "the face or the site", "about": "These values are gathered from the members' own records, and the series may have further members that aren't given here. A pair of members is compared in the methods that have both. The methods disagree on it if two put it in opposite orders, each by more than any stated margin, and it's otherwise too close to tell if one is within that margin. Signs are counted likewise. A percentage is null where the mean size is within the margin. Agreement between methods doesn't show that they're right.", "quantities": [{"quantity": "the energy to take up the last ligand from its acid, in eV", "methods_and_checks": ["A model of a step in thermal atomic layer etching. Materials and reagents are varied systematically, so this pair needn't be a known or workable etch. Each value is the energy of its equation's right side less the left, so a large positive one is a very unfavourable step. What isn't in square brackets is a gas. Each gas is the one written molecule, though some would condense or form dimers, as those of Al and Ga do strongly. Plane-wave PAW DFT, with no zero-point terms. Learned potentials proposed the structures, r²SCAN+rVV10 converged them, and any other method is a single point on those. RPBE has no dispersion term, so can put a state that dispersion binds, as it does a large adsorbed molecule, far too high. This sort missed our check against the temperatures at which chlorosilanes and TiCl₄ begin to etch fluoride powders, which tests only an order. Over 17 cases, the energy of an atom's whole removal from one flat face in r²SCAN+rVV10 put 28 of 38 like pairs (74%) in the measured order, where the mark was 75% and chance gives 50%. Those cases rest on seven slabs, and no other ligand or sort of surface was tested. With two or more ligands on the atom, one search alone can miss a far lower form. "], "members": [{"member": "amorphous AlF₃", "note": "[Al with 2 Me₂amd] + H(Me₂amd) → [Al with 3 Me₂amd] + HF. With 2 Me₂amd, 1 of the surface's own F has gone to a new site, and that state's energy includes this, on which the methods can differ much. With 3 Me₂amd, the Al atom has moved 3.0 Å from its site, and is already partly removed. Me₂amd is N,N'-dimethylacetamidinate. By a learned potential, the surface with 3 Me₂amd on its Al atom and 3 F fewer is metastable by about 1.2 eV. Its own record lists a doubt.", "r²SCAN+rVV10": 1.5, "rev-vdW-DF2": 1.3, "RPBE": 1.81, "ωB97M-V": 1.34}, {"member": "α-AlF₃(01-12) at its fivefold site", "note": "[Al with 2 Me₂amd] + H(Me₂amd) → [Al with 3 Me₂amd] + HF. With 3 Me₂amd, the Al atom has moved 2.1 Å from its site, and is already partly removed. Me₂amd is N,N'-dimethylacetamidinate. By a learned potential, the surface with 2 Me₂amd on its Al atom and 2 F fewer is metastable by about 2.5 eV.", "r²SCAN+rVV10": 1.1, "HSE06-D3(BJ)": 0.91, "rev-vdW-DF2": 0.88, "ωB97M-V": 1.04}, {"member": "α-AlF₃(01-12) at its sixfold site", "note": "[Al with 2 Me₂amd] + H(Me₂amd) → [Al with 3 Me₂amd] + HF. Me₂amd is N,N'-dimethylacetamidinate. By a learned potential, the surface with 2 Me₂amd on its Al atom and 2 F fewer is metastable by about 2.3 eV.", "r²SCAN+rVV10": 1.37, "HSE06-D3(BJ)": 1.17, "rev-vdW-DF2": 1.23, "ωB97M-V": 1.33}, {"member": "α-AlF₃(01-12) with one added AlF₃ unit", "note": "[Al with 2 Me₂amd] + H(Me₂amd) → [Al with 3 Me₂amd] + HF. With 3 Me₂amd, the Al atom has moved 2.1 Å from its site. Me₂amd is N,N'-dimethylacetamidinate. By a learned potential, the surface with 3 Me₂amd on its Al atom and 3 F fewer is metastable by about 1.5 eV.", "r²SCAN+rVV10": 1.01, "HSE06-D3(BJ)": 1.05, "rev-vdW-DF2": 1.08, "ωB97M-V": 0.87}, {"member": "α-AlF₃(11-20)", "note": "[Al with 2 Me₂amd] + H(Me₂amd) → [Al with 3 Me₂amd] + HF. Me₂amd is N,N'-dimethylacetamidinate. By a learned potential, the surface with 3 Me₂amd on its Al atom and 3 F fewer is metastable by about 1.8 eV.", "r²SCAN+rVV10": 1.57, "rev-vdW-DF2": 1.66, "RPBE": 3.19, "ωB97M-V": 1.41}]}, {"quantity": "the energy for the atom to leave with its ligands, in eV", "methods_and_checks": ["A model of a step in thermal atomic layer etching. Materials and reagents are varied systematically, so this pair needn't be a known or workable etch. Each value is the energy of its equation's right side less the left, so a large positive one is a very unfavourable step. What isn't in square brackets is a gas. Each gas is the one written molecule, though some would condense or form dimers, as those of Al and Ga do strongly. Plane-wave PAW DFT, with no zero-point terms. Learned potentials proposed the structures, r²SCAN+rVV10 converged them, and any other method is a single point on those. RPBE has no dispersion term, so can put a state that dispersion binds, as it does a large adsorbed molecule, far too high. This sort missed our check against the temperatures at which chlorosilanes and TiCl₄ begin to etch fluoride powders, which tests only an order. Over 17 cases, the energy of an atom's whole removal from one flat face in r²SCAN+rVV10 put 28 of 38 like pairs (74%) in the measured order, where the mark was 75% and chance gives 50%. Those cases rest on seven slabs, and no other ligand or sort of surface was tested. With two or more ligands on the atom, one search alone can miss a far lower form. "], "members": [{"member": "amorphous AlF₃", "note": "[Al with 3 Me₂amd] → [vacancy] + Al(Me₂amd)₃. With 3 Me₂amd, the Al atom has moved 3.0 Å from its site, and is already partly removed. By a learned potential, the surface with 3 Me₂amd on its Al atom and 3 F fewer is metastable by about 1.2 eV. Its own record lists a doubt.", "r²SCAN+rVV10": 3.79, "HSE06-D3(BJ)": 3.57, "rev-vdW-DF2": 3.29, "RPBE": 0.54, "ωB97M-V": 3.97}, {"member": "α-AlF₃(01-12) at its fivefold site", "note": "[Al with 3 Me₂amd] → [vacancy] + Al(Me₂amd)₃. With 3 Me₂amd, the Al atom has moved 2.1 Å from its site, and is already partly removed. By a learned potential, the surface with 3 Me₂amd on its Al atom and 3 F fewer is metastable by about 2.3 eV. In r²SCAN+rVV10 the vacancy can heal by 0.7 eV.", "r²SCAN+rVV10": 4.76, "HSE06-D3(BJ)": 4.09, "rev-vdW-DF2": 3.85, "RPBE": -0.11, "ωB97M-V": 4.81}, {"member": "α-AlF₃(01-12) at its sixfold site", "note": "[Al with 3 Me₂amd] → [vacancy] + Al(Me₂amd)₃. By a learned potential, the surface with 3 Me₂amd on its Al atom and 3 F fewer is metastable by about 1.4 eV. In r²SCAN+rVV10 the vacancy can heal by 0.8 eV.", "r²SCAN+rVV10": 4.76, "HSE06-D3(BJ)": 4.16, "rev-vdW-DF2": 3.76, "ωB97M-V": 4.81}, {"member": "α-AlF₃(01-12) with one added AlF₃ unit", "note": "[Al with 3 Me₂amd] → [vacancy] + Al(Me₂amd)₃. With 3 Me₂amd, the Al atom has moved 2.1 Å from its site. By a learned potential, the surface with 3 Me₂amd on its Al atom and 3 F fewer is metastable by about 1.5 eV.", "r²SCAN+rVV10": 3.57, "HSE06-D3(BJ)": 3.11, "rev-vdW-DF2": 2.84, "ωB97M-V": 3.68}, {"member": "α-AlF₃(11-20)", "note": "[Al with 3 Me₂amd] → [vacancy] + Al(Me₂amd)₃. By a learned potential, the surface with 3 Me₂amd on its Al atom and 3 F fewer is metastable by about 1.8 eV. In r²SCAN+rVV10 the vacancy can heal by 0.9 eV.", "r²SCAN+rVV10": 4.97, "HSE06-D3(BJ)": 4.27, "rev-vdW-DF2": 3.85, "RPBE": -0.61, "ωB97M-V": 5.03}]}, {"quantity": "the energy of the whole removal from this site, in eV", "methods_and_checks": ["A model of a step in thermal atomic layer etching. Materials and reagents are varied systematically, so this pair needn't be a known or workable etch. Each value is the energy of its equation's right side less the left, so a large positive one is a very unfavourable step. What isn't in square brackets is a gas. Each gas is the one written molecule, though some would condense or form dimers, as those of Al and Ga do strongly. Plane-wave PAW DFT, with no zero-point terms. Learned potentials proposed the structures, r²SCAN+rVV10 converged them, and any other method is a single point on those. RPBE has no dispersion term, so can put a state that dispersion binds, as it does a large adsorbed molecule, far too high. This sort missed our check against the temperatures at which chlorosilanes and TiCl₄ begin to etch fluoride powders, which tests only an order. Over 17 cases, the energy of an atom's whole removal from one flat face in r²SCAN+rVV10 put 28 of 38 like pairs (74%) in the measured order, where the mark was 75% and chance gives 50%. Those cases rest on seven slabs, and no other ligand or sort of surface was tested. With two or more ligands on the atom, one search alone can miss a far lower form. "], "members": [{"member": "amorphous AlF₃", "note": "[surface] + 3 H(Me₂amd) → [vacancy] + Al(Me₂amd)₃ + 3 HF. Its own record lists a doubt.", "r²SCAN+rVV10": 5.33, "HSE06-D3(BJ)": 4.66, "rev-vdW-DF2": 4.61, "RPBE": 3.98, "ωB97M-V": 5.14}, {"member": "α-AlF₃(01-12) at its fivefold site", "note": "[surface] + 3 H(Me₂amd) → [vacancy] + Al(Me₂amd)₃ + 3 HF. In r²SCAN+rVV10 the vacancy can heal by 0.7 eV.", "r²SCAN+rVV10": 6.63, "HSE06-D3(BJ)": 5.96, "rev-vdW-DF2": 5.68, "RPBE": 4.79, "ωB97M-V": 6.41}, {"member": "α-AlF₃(01-12) at its sixfold site", "note": "[surface] + 3 H(Me₂amd) → [vacancy] + Al(Me₂amd)₃ + 3 HF. In r²SCAN+rVV10 the vacancy can heal by 0.8 eV.", "r²SCAN+rVV10": 6.7, "HSE06-D3(BJ)": 6.03, "rev-vdW-DF2": 5.74, "RPBE": 4.87, "ωB97M-V": 6.47}, {"member": "α-AlF₃(01-12) with one added AlF₃ unit", "note": "[surface] + 3 H(Me₂amd) → [vacancy] + Al(Me₂amd)₃ + 3 HF.", "r²SCAN+rVV10": 4.45, "HSE06-D3(BJ)": 3.92, "rev-vdW-DF2": 3.78, "RPBE": 3.37, "ωB97M-V": 4.26}, {"member": "α-AlF₃(11-20)", "note": "[surface] + 3 H(Me₂amd) → [vacancy] + Al(Me₂amd)₃ + 3 HF. In r²SCAN+rVV10 the vacancy can heal by 0.9 eV.", "r²SCAN+rVV10": 5.22, "HSE06-D3(BJ)": 4.64, "rev-vdW-DF2": 4.45, "RPBE": 3.79, "ωB97M-V": 5.0}], "agreement": {"margin": 0.03, "all methods but RPBE": {"on_each_member's_sign": {"agree": 5, "disagree": 0}, "on_each_pair's_order": {"agree": 9, "disagree": 0, "too_close_to_tell": 1}}, "all methods": {"on_each_member's_sign": {"agree": 5, "disagree": 0}, "on_each_pair's_order": {"agree": 9, "disagree": 0, "too_close_to_tell": 1}}, "HSE06-D3(BJ) against r²SCAN+rVV10": {"on_each_member's_sign": {"agree": 5, "disagree": 0}, "on_each_pair's_order": {"agree": 9, "disagree": 0, "too_close_to_tell": 1}, "mean_difference": -0.624, "mean_absolute_difference_as_percent_of_the_mean_size": 11.0, "mean_absolute_difference_in_changes_between_members_as_percent_of_their_mean_size": 6.3}, "rev-vdW-DF2 against r²SCAN+rVV10": {"on_each_member's_sign": {"agree": 5, "disagree": 0}, "on_each_pair's_order": {"agree": 10, "disagree": 0}, "mean_difference": -0.814, "mean_absolute_difference_as_percent_of_the_mean_size": 14.4, "mean_absolute_difference_in_changes_between_members_as_percent_of_their_mean_size": 13.7}, "ωB97M-V against r²SCAN+rVV10": {"on_each_member's_sign": {"agree": 5, "disagree": 0}, "on_each_pair's_order": {"agree": 10, "disagree": 0}, "mean_difference": -0.21, "mean_absolute_difference_as_percent_of_the_mean_size": 3.7, "mean_absolute_difference_in_changes_between_members_as_percent_of_their_mean_size": 1.9}, "RPBE against r²SCAN+rVV10": {"on_each_member's_sign": {"agree": 5, "disagree": 0}, "on_each_pair's_order": {"agree": 10, "disagree": 0}, "mean_difference": -1.51, "mean_absolute_difference_as_percent_of_the_mean_size": 26.6, "mean_absolute_difference_in_changes_between_members_as_percent_of_their_mean_size": 33.8}}}]}